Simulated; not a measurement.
{"formula": "LaV0.5As0.5O4", "space_group": "P2_1/c", "property": "random alloy", "of": {"alloy": "LaV1-xAsxO4", "x": 0.5}, "method": {"name": "r²SCAN on a special quasirandom cell of 120 atoms, at 0 K and without the entropy of mixing; the gap is HSE06's without spin–orbit coupling, self-consistent on one k-point, plus what a dense mesh adds in the end members, and with degenerate band edges averaged", "program": "The DFT code, and icet 4.0 for the arrangement"}, "notes": ["In our tests two codes' mixing energies differed by up to 1.3 meV per atom, which here would be 0.03 eV in the interaction parameter.", "The distances are means over each shared site's 4 nearest atoms.", "Coordinates of k are in the reciprocal axes of the conventional cell."], "caution": "Some of these results are doubtful; see the notes after them.", "values": {"band_gap_eV": 5.29, "band_gap_with_spin_orbit_eV": 5.28, "gap_type": null, "bowing_at_this_x_eV": null, "end_members_gaps_in_this_structure_eV": {"LaVO4": 5.15, "LaAsO4": 6.35}, "mixing_energy_meV_per_atom": -0.1, "interaction_parameter_eV_per_shared_site": -0.003, "formation_energy_eV_per_atom": -2.942, "density_g_per_cm3": 5.29, "volume_Å3_per_atom": 13.92, "volume_above_vegards_law_percent": 0.0, "mean_nearest_neighbour_distances_Å": {"V–O": 1.71, "As–O": 1.69}}, "structure": {"cell": {"a": 6.75, "b": 7.262, "c": 8.424, "beta": 126.02}, "sites": [["La", "4e", 0.1796, 0.1551, 0.2803], [{"V": 0.5, "As": 0.5}, "4e", 0.3112, 0.664, 0.1972], ["O", "4e", 0.1085, 0.6581, 0.6121], ["O", "4e", 0.1804, 0.002, 0.7507], ["O", "4e", 0.342, 0.6071, 0.0178], ["O", "4e", 0.3953, 0.2171, 0.1189]], "relaxed_in": "r²SCAN", "starting_structure": "one between the relaxed LaVO4 and LaAsO4, both begun in the structure of LaVO4, which is a measured one from the Crystallography Open Database"}, "ground_state": {"method": "r²SCAN", "program": "dft", "energy_above_hull_meV_per_atom": 5}, "notes_on_the_results": {"notes": ["The conduction bottom has only 34% of its weight near k = (0.5, 0.38, 0), unlike an end member's, so the gap counts as neither direct nor indirect. It may be narrower in a larger cell.", "The bowing has no value, since a band edge is unlike the end members'. Taken as they stand, the gaps would give 3.96 eV.", "That figure is of the gap from zone-boundary point k = (0.5, 0, 0) to near k = (0.5, 0.38, 0), which is 5.15 eV in LaVO4 and 7.40 in LaAsO4.", "Among measured and predicted phases the hull is of LaAsO4 (P2_1/c) and LaVO4 (I4_1/amd), and lies 5 meV per atom below the end members in this structure, from which the mixing energy is taken.", "The structure is the supercell's average, in LaVO4's symmetry, and the atoms lie up to 0.05 Å from its sites. A learned potential took the relaxation's first steps, and DFT finished it.", "The formation energy is relative to double hcp La, black As (not its usual form), bcc V and O₂ molecules.", "The LaVO₄ on the hull lies 10 meV per atom below a measured form, which is in space group P2_1/c (COD 2300278)."], "on_the_method": {"known_error": "In our tests on 35 oxides of early transition metals to which it gave over 4 eV, HSE06's gap was always wider than the measured one, mostly an edge of absorption, by 1.0 eV on average."}}, "run_times": {"this_property": ["The learned potential PET-OMat, first guess at the structure, which DFT may not use (24 atoms): 13 s on 4 vCPUs (AMD EPYC).", "r²SCAN single point, 2 runs (24 atoms): 12 s (36 k-points, spin-polarised) and 12 s (120 k-points) on 16 vCPUs (AMD EPYC).", "r²SCAN relaxation (24 atoms, 36 k-points, 6 steps): 10 s on 16 vCPUs (AMD EPYC).", "r²SCAN single point with band energies, 2 runs (24 atoms, 36 k-points): 10 s (bands at 46 k-points) and 13 s (bands at 90 k-points) on 16 vCPUs (AMD EPYC).", "The learned potential PET-MAD, first guess at the structure, which DFT may not use (24 atoms): 11 s on 4 vCPUs (Intel Xeon).", "r²SCAN single point, 2 runs (24 atoms): 15 s (36 k-points, spin-polarised) and 17 s (126 k-points) on 16 vCPUs (Intel Xeon).", "r²SCAN single point, 3 runs (24 atoms): from 16 s (40 k-points) to 46 s (36 k-points, spin-polarised) on 4 vCPUs (Intel Xeon), summing to 1.7 min.", "r²SCAN relaxation, 4 runs: from 6 s (24 atoms, 3×3×3 k-mesh, 7 steps) to 2.6 min (120 atoms, 2×2×2 k-mesh, 6 steps) on 16 vCPUs, summing to 3.1 min.", "r²SCAN single point with band energies, 3 runs: from 12 s (24 atoms, 36 k-points, bands at 21 k-points) to 60 s (120 atoms, 1 k-point, bands at 5 k-points) on 16 vCPUs (Intel Xeon), summing to 1.7 min.", "r²SCAN single point with band energies, 2 runs (24 atoms, 5 k-points, bands at 4 k-points): 9 to 17 s each on 4 vCPUs (Intel Xeon).", "The learned potential PET-MAD, relaxations of the shaken end members, with the choice of their supercell (120 atoms): 42 s on 4 vCPUs (Intel Xeon).", "HSE06 single point with band energies, 4 runs (24 atoms, bands at 4 k-points): from 30 s (20 k-points) to 59 s (5 k-points) on 16 vCPUs (Intel Xeon), summing to 2.9 min.", "icet and the learned potential PET-MAD, search for a special quasirandom structure, and its relaxation to start DFT from (120 atoms): 40 s on 4 vCPUs (Intel Xeon).", "r²SCAN+SOC single point with band energies, 2 runs (24 atoms, 5 k-points, bands at 4 k-points): 6 to 11 s each on 16 vCPUs.", "HSE06 single point with unfolded bands (120 atoms, 1 k-point, bands at 4 k-points): 59 min on 16 vCPUs (Intel Xeon).", "Together these used 19 vCPU-hours.", "Its runs, timed or not, include those on its pure end members."]}}